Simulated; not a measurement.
{"formula": "LaNb7O12", "space_group": "P2_1/c", "property": "point defect", "of": {"defect": "Cl on O's site", "site": ["O", "2a", 0, 0, 0]}, "method": {"name": "DD-RSH-CAM supercell at one k-point, with the atoms held where r²SCAN left them after a search in PBEsol, and corrected for its size", "program": "VASP 6.6.1, with our DFT code for the band gap and the permittivities, and pydefect 0.10.1 for the correction", "known_error": "Seventeen donors' levels were 0.19 eV from measured ones on average, but the six deeper than 0.1 eV were 0.4 off and the worst 1.7."}, "notes": ["Only the nearest neighbours are listed, so longer bonds may be left out."], "caution": "Some of these results are doubtful; see the notes after them.", "values": {"host_band_gap_eV": 1.22, "stable_charges": [1, 0], "further_charges_may_be_stable": true, "transition_levels": [{"charges": "+1/0", "above_valence_band_eV": null, "below_conduction_band_eV": null}]}, "structure": {"cell": {"a": 10.797, "b": 9.226, "c": 10.341, "beta": 104.35}, "sites": [["La", "4e", 0.3335, 0.017, 0.0508], ["Nb", "4e", -0.0001, 0.1146, 0.8398], ["Nb", "4e", 0.1489, 0.6273, 0.9613], ["Nb", "4e", 0.1553, 0.1254, 0.6176], ["Nb", "4e", 0.2799, 0.1159, 0.4075], ["Nb", "4e", 0.2824, 0.6235, 0.2324], ["Nb", "4e", 0.4118, 0.6343, 0.0319], ["Nb", "4e", 0.419, 0.1192, 0.6846], ["O", "2a", 0, 0, 0], ["O", "2c", 0, 0, 0.5], ["O", "4e", 0.0043, 0.2323, 0.6839], ["O", "4e", 0.1363, 0.741, 0.621], ["O", "4e", 0.1388, 0.5056, 0.7839], ["O", "4e", 0.1508, 0.0089, 0.7937], ["O", "4e", 0.1508, 0.236, 0.9541], ["O", "4e", 0.2809, 0.7291, 0.4208], ["O", "4e", 0.2912, 0.2313, 0.2206], ["O", "4e", 0.4139, 0.7304, 0.6873], ["O", "4e", 0.4238, 0.2491, 0.0186], ["O", "4e", 0.4292, 0.502, 0.3562], ["O", "4e", 0.4309, 0.5007, 0.8621]], "relaxed_in": "r²SCAN", "starting_structure": "a calculated one from the Materials Project"}, "ground_state": {"method": "r²SCAN", "program": "our DFT code", "energy_above_hull_meV_per_atom": 0, "magnetic_order": "none"}, "notes_on_the_results": {"notes": ["Charges from +1 to −1 were calculated, in a supercell of 80 atoms whose images lie 9.2 Å apart. There, at one mean-value k-point, away from Γ, VASP relaxed nine defect structures with PBEsol, and then, with r²SCAN, the best at each charge that the defect held. A relaxation stops, often at its first step in the second functional, once it is predicted to gain under 4 meV more in the first or 8 meV in the second, and that gain is counted. One that runs out of steps may have up to 50 meV left. The size correction (after Kumagai and Oba) uses a static permittivity of 24 to 39 by axis. Of three sites it is on the one that is lowest at a charge of +1, by 0.76 and 2.31 eV in PBEsol. Its other charges were started only there, and on another site its levels may differ. Of the 13 sites that O has, only three were calculated.", "VASP then ran DD-RSH-CAM on two of the defect's structures and on the perfect cell, with the atoms held. Those are the states that were stable in r²SCAN or might become so, and the hybrid hasn't tested any other charge. The valence-band top is the perfect cell's highest level, moved by r²SCAN's step from its k-point to the true top, and the gap of 1.2 eV is DD-RSH-CAM's by our DFT code. DD-RSH-CAM's share of exact exchange falls from 100% at short range to 10% at long range, which is the inverse of the crystal's electronic permittivity, and is half way between at 0.3 Å. Where a band edge is made of d levels whose shell isn't full, DD-RSH-CAM's gap can be far too wide: by 1 to 3 eV in the monoxides from MnO to NiO (Liu et al., 2020, J. Phys.: Condens. Matter 32, 015502). In our tests it is 0.7 eV too wide in TiO₂, whose shell is empty, and in LiCoO₂, whose cobalt has no moment, it is 6.5 eV where HSE06 gives 4.2.", "A carrier is widely spread in the hybrid. In so small a cell its exchange with itself and the size correction then make its level too deep, so that isn't settled.", "As the Fermi level rises through the gap, the defect's charge goes from +1 to 0. (+1/0) isn't settled, and came out 0.93 eV above the valence-band top and 0.29 eV below the conduction-band bottom. No negative state was found to be stable in the gap.", "Counting from the valence-band top, the study from r²SCAN's energies, in HSE06's gap of 1.2 eV, has (+1/0) not settled.", "At a charge of +1, it has 2 Nb at 2.39 Å and 4 O at 2.87 Å, where O had 2 Nb at 1.96 Å and 4 O at 2.79 to 2.83 Å. At a charge of 0, with one unpaired electron and 49% of the atoms' spin on four Nb, it has 2 Nb at 2.39 Å and 4 O at 2.86 to 2.88 Å, where O had 2 Nb at 1.96 Å and 4 O at 2.79 to 2.83 Å.", "At a charge of 0 a carrier has a wide orbital, which in so small a cell gains up to 0.19 eV too much by exchange with itself, so it may be bound that much less.", "Not every starting structure settled in the search for a distortion that traps an electron at a charge of +1, so a lower state at a charge of 0 may have been missed. At a charge of −1 the extra electrons spread widely from each of the search's usual starting structures that settled in PBEsol, whose conduction band lies too low. So three distorted starting structures were relaxed again at a k-point where that band lies 0.13 eV higher. None gave a settled structure with those electrons localised in the gap. A DX centre isn't ruled out.", "The remaining notes are on the crystal's structure and ground state.", "At its size, the gap in r²SCAN is typically 20 to 40% too narrow, by our tests, and can be under half the real one."]}, "run_times": {"this_property": ["Our DFT code, r²SCAN DFPT permittivity and Born charges with their ground state (80 atoms, 36 k-points, further k-points of its own for the field's response): 13 min on 16 vCPUs (AMD EPYC).", "Our DFT code, RPA@r²SCAN dielectric matrix at one q-point with its ground state (80 atoms, 1 k-point, 4,163 empty bands, 100 eV screening cutoff): 6.8 min on 16 vCPUs (AMD EPYC).", "Our DFT code, DD-RSH-CAM single point (80 atoms, 6 k-points): 8.0 min on 32 vCPUs (AMD EPYC).", "Our DFT code, r²SCAN single point (80 atoms, 12 k-points): 94 s on 4 vCPUs (Intel Xeon Platinum 8488C).", "Our DFT code, HSE06 single point (80 atoms, 6 k-points): 5.6 min on 32 vCPUs (AMD EPYC).", "Our DFT code, r²SCAN single point with band energies (80 atoms, 24 k-points, bands at 4 k-points): 76 s on 4 vCPUs (Intel Xeon 6975P-C).", "Our DFT code, r²SCAN DFPT Γ-point phonons, permittivity and Born charges with their ground state (80 atoms, 36 k-points, further k-points of its own for the field's response): 46 s on one H100 GPU.", "pydefect, finite-size charge corrections, 9 runs: 2 to 3 s each on 4 vCPUs, summing to 19 s.", "Its runs, timed or not, include those on the perfect crystal, and the semilocal search for the defect's structures."]}}